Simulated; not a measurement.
{"formula": "NbP2S6", "space_group": "P1", "property": "dielectric response", "method": {"name": "r²SCAN+rVV10 finite displacements for the vibrations and the Born charges, by forces and Berry phases, and HSE06 perturbation theory for the electronic permittivity, at 0 K, in its magnetic order", "program": "dft", "known_error": "In our tests of this method on magnetic insulators in which HSE06 gave a value, most of them with a U, the electronic permittivity was typically 5% from the measured one (12 crystals, whose mean errors reached 10%), and the static one typically 7% (15, many measured at room temperature, whose mean errors reached 21%), but no tested crystal was made of layers or chains or had a moment on a 4d or 5d metal."}, "notes": ["Perturbation theory here doesn't take r²SCAN with spin, so the electronic permittivity is HSE06's, on the same structure.", "The indices and the reflectance, at normal incidence, hold well below the gap and above the vibrations, and the polarisability is by Clausius and Mossotti's relation. A single permittivity is a mean over directions, and the single index and the reflectance follow from the mean electronic permittivity. The principal indices are listed lowest first, and the birefringence is their spread.", "Tensors have x along a and y in the plane of a and b, and a Born tensor is that of the atom at its site's listed position, with a row for each direction of the field. An element's sites are numbered in the structure's order.", "The listed frequencies are harmonic, at Γ and transverse, with each degenerate set given once. Stability away from Γ wasn't calculated.", "The static permittivity is for a cell that keeps its shape, so it leaves out any part from a piezoelectric strain.", "The remaining notes are on the crystal's structure and ground state.", "Without a U, the gap in r²SCAN+rVV10 of a compound with moments on an open d shell can be several times too narrow.", "r²SCAN+rVV10 can choose the wrong magnetic order, or give one to a crystal that really has none."], "caution": "Some of these results are doubtful; see the notes after them.", "values": {"static_permittivity": 12.7, "electronic_permittivity": 6.74, "ionic_permittivity": 5.95, "refractive_index": 2.6, "principal_refractive_indices": [2.209, 2.754, 2.785], "birefringence": 0.577, "reflectance_below_the_gap": 0.197, "electronic_polarisability_Å3_per_formula_unit": 31.4, "static_permittivity_tensor": [[19.3, -0.1, 0.95], [-0.1, 13.2, -0.04], [0.95, -0.04, 5.6]], "electronic_permittivity_tensor": [[7.57, -0.01, 0.2], [-0.01, 7.76, -0.01], [0.2, -0.01, 4.89]], "born_charges_e": [{"site": "Nb", "mean": 4.11, "tensor": [[5.3, -0.06, 1.31], [-0.01, 4.18, -0.07], [0.41, -0.02, 2.86]]}, {"site": "P1", "mean": 2.68, "tensor": [[3.86, -1.84, 0.04], [1.19, 3.75, 0.15], [0.25, 0.05, 0.42]]}, {"site": "P2", "mean": 2.71, "tensor": [[3.88, 1.86, 0], [-1.25, 3.69, -0.14], [0.16, -0.05, 0.55]]}, {"site": "S1", "mean": -1.47, "tensor": [[-1.09, -0.22, 0.07], [-0.13, -2.69, 0.92], [0.16, 0.38, -0.63]]}, {"site": "S2", "mean": -1.78, "tensor": [[-3.02, 1.23, -0.86], [1.23, -1.69, 0.52], [-0.48, -0.02, -0.63]]}, {"site": "S3", "mean": -1.51, "tensor": [[-2.43, 0.56, 0.17], [0.91, -1.44, -0.5], [-0.11, -0.26, -0.66]]}, {"site": "S4", "mean": -1.44, "tensor": [[-1.11, 0.28, 0.09], [0.16, -2.62, -0.85], [0.16, -0.39, -0.59]]}, {"site": "S5", "mean": -1.79, "tensor": [[-3.03, -1.26, -0.91], [-1.18, -1.67, -0.54], [-0.43, -0.01, -0.68]]}, {"site": "S6", "mean": -1.51, "tensor": [[-2.37, -0.55, 0.11], [-0.91, -1.51, 0.52], [-0.13, 0.31, -0.65]]}], "infrared_active_frequencies_cm-1": [108, 109, 111, 122, 134, 165, 179, 182, 194, 211, 220, 261, 274, 279, 283, 297, 328, 385, 432, 523, 534, 552, 585, 587], "permittivity_that_each_adds": [0.06, 1.09, 0.69, 0.86, 0.07, 0.21, 0.03, 0.03, 0.13, 0.15, 0.37, 0.49, 0.02, 0.1, 0.59, 0.17, 0.16, 0.0, 0.02, 0.08, 0.3, 0.01, 0.28, 0.03], "other_optical_frequencies_cm-1": [], "highest_polar_longitudinal_frequency_cm-1": 624}, "structure": {"cell": {"a": 5.988, "b": 6.06, "c": 7.207, "alpha": 65.69, "beta": 65.79, "gamma": 60.43}, "sites": [["Nb", "1a", 0, 0, 0], ["P", "1a", 0.6274, 0.5848, 0.1709], ["P", "1a", 0.7315, 0.6981, 0.8272], ["S", "1a", 0.0767, 0.3885, 0.7439], ["S", "1a", 0.2592, 0.868, 0.252], ["S", "1a", 0.4226, 0.7434, 0.7506], ["S", "1a", 0.6164, 0.2216, 0.2549], ["S", "1a", 0.7933, 0.033, 0.7456], ["S", "1a", 0.9172, 0.5774, 0.2479]], "relaxed_in": "r²SCAN+rVV10", "starting_structure": "a calculated one from the Alexandria database"}, "ground_state": {"method": "r²SCAN+rVV10", "program": "dft", "energy_above_hull_meV_per_atom": 39, "magnetic_order": "ferromagnetic", "kind_of_order_is_decided_in_this_method": false}, "notes_on_the_results": {"notes": ["Light that passes straight through the layers has indices of 2.750 and 2.785, which differ by 0.035.", "For a field straight across the layers the static permittivity is 5.60. Of the 5.95 that the ions add to the mean permittivity, 1.09 comes from the vibration at 109 cm⁻¹ (kinetic energy 71% S and 25% Nb), 0.86 from that at 122 cm⁻¹ (86% S and 12% Nb) and 0.69 from that at 111 cm⁻¹ (75% S and 18% Nb). The polar vibrations' mean frequency, weighted by what each adds and taken over inverse squares, is 151 cm⁻¹.", "The lowest optical vibration's kinetic energy is 84% S and 12% Nb, and the highest one's 69% P and 30% S.", "Where the gap without exact exchange is narrow or closed, as it is here, HSE06's electronic permittivity can be far off.", "For comparison, the crystal was relaxed again and calculated wholly in PBEsol, with a U of 3.5 eV on Nb, without dispersion forces. Its volume there is 2.5% larger. Its gap on the k-mesh is then 1.10 eV. That gives a mean electronic permittivity of 7.49 and a static one of 13.0, with the lowest vibration at 92 cm⁻¹. That relaxation, and any run in PBEsol with phonons or Berry phases, count in this record's times, but not in its values.", "The remaining notes are on the crystal's structure and ground state.", "The crystal's relaxation began in space group R3 with 9 atoms in the primitive cell, and didn't keep that symmetry.", "The magnetic order is undecided, since the lowest states are too close to rank with confidence."]}, "run_times": {"this_property": ["r²SCAN+rVV10 finite-difference Γ-point phonons with their ground state (9 atoms, 210 k-points, spin-polarised): 16 min on 16 vCPUs (Intel Xeon).", "r²SCAN+rVV10 single point with Berry-phase polarisation, 55 runs (9 atoms, 210 k-points, spin-polarised): 8 to 56 s each on 16 vCPUs, summing to 19 min.", "HSE06 single point (9 atoms, 48 k-points, spin-polarised): 19 s on 16 vCPUs (AMD EPYC).", "HSE06 DFPT permittivity and Born charges with their ground state (9 atoms, 48 k-points, further k-points of its own for the field's response, spin-polarised): 4.7 min on 32 vCPUs (Intel Xeon).", "PBEsol+U single point, 4 runs (9 atoms, spin-polarised): from 13 s (60 k-points) to 18 s (36 k-points, light settings) on 4 vCPUs (Intel Xeon), summing to 59 s.", "PBEsol+U search for the lowest filling of the orbitals, 2 runs (9 atoms, 12 k-points, spin-polarised, light settings): 8 to 19 s each on 4 vCPUs (Intel Xeon).", "PBEsol+U relaxation, 2 runs (9 atoms, spin-polarised): 17 s (210 k-points, 2 steps) and 21 s (60 k-points, 11 steps) on 16 vCPUs (AMD EPYC).", "PBEsol+U single point with band energies, 3 runs (9 atoms, 210 k-points, spin-polarised): from 16 s (bands at 31 k-points) to 26 s (bands at 200 k-points) on 16 vCPUs, summing to 59 s.", "PBEsol+U DFPT Γ-point phonons, permittivity and Born charges with their ground state (9 atoms, 144 k-points, further k-points of its own for the field's response, spin-polarised): 3.0 min on 16 vCPUs (Intel Xeon).", "Together these used 13 vCPU-hours."]}}